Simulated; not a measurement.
{"formula": "Cs3Rh2H9", "space_group": "P6_3/mmc", "property": "Bader charges", "method": {"name": "r²SCAN, with Bader's analysis of the density", "program": "our DFT code", "known_error": "In our tests on over 100 crystals, our DFT code's and VASP's mean charges of an element differed by 0.01 e in the median, and by about 0.3 e at most, in perchlorates, where our DFT code's match a calculation with all the electrons."}, "notes": ["Sites are numbered by element in the order of the structure's list, and are given only where an element's atoms differ by 0.05 e or more.", "A Bader charge is not an oxidation state: in a salt it's usually smaller, and in an alloy it also counts how the atoms share the space.", "Our own script averages the atoms' charges, and gives any maximum of the density on a bond between two like atoms of a non-metal or metalloid to those atoms.", "The remaining notes are on the crystal's structure and ground state.", "The gap in r²SCAN is typically 20 to 30% too narrow, by our tests."], "values": {"mean_charges_e": {"Cs": 0.82, "Rh": 0.19, "H": -0.32}, "charges_of_unlike_sites_e": {"H1": -0.39, "H2": -0.28}, "mean_basin_volumes_Å3": {"Cs": 39.4, "Rh": 18.8, "H": 10.1}}, "structure": {"cell": {"a": 6.286, "c": 15.351}, "sites": [["Cs", "2b", 0, 0, 0.25], ["Cs", "4f", "1/3", "2/3", 0.0896], ["Rh", "4f", "1/3", "2/3", 0.6678], ["H", "6h", 0.5429, 0.0858, 0.25], ["H", "12k", 0.2226, 0.4452, 0.6003]], "relaxed_in": "r²SCAN", "starting_structure": "a calculated one from the Alexandria database"}, "ground_state": {"method": "r²SCAN", "program": "our DFT code", "energy_above_hull_meV_per_atom": 0, "magnetic_order": "none"}, "notes_on_the_results": {"notes": ["The basins leave out 6% of the cell, where the density is under 0.001 electrons per bohr³."]}, "run_times": {"this_property": ["Our DFT code, r²SCAN single point with Bader charges (28 atoms, 108 k-points): 48 s on 4 vCPUs (Intel Xeon)."]}}